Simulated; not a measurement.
{"formula": "NbRu3", "space_group": "Pm-3m", "property": "lattice thermal conductivity", "of": {"temperature_K": 300}, "method": {"name": "the phonons' Boltzmann equation with three-phonon, four-phonon and isotope scattering but none by electrons, and wave-like tunnelling between branches, on forces from r²SCAN", "program": "The DFT code, phono3py 4.13 and FourPhonon 1.3, with our own scripts for the force constants", "known_error": "In our test on six metals, against the lattice's part in published calculations that have the electrons' scattering, three came within 15% and three were about 2 to 4 times too high, and four carbides and nitrides that we checked for their high values were 4 to 9 times too high."}, "notes": ["The conductivity is a mean over directions, for the perfect lattice as it is at 0 K, whether or not that survives to this temperature.", "The force constants were fitted to the forces in 72 randomly displaced supercells, without the long-range forces of Born charges, which need a gap.", "In r²SCAN the crystal has no gap, or one of under 0.1 eV. Heat that electrons carry, which is most of a good metal's, is left out, and so is their scattering of phonons. In our test, InAs, InSb and black phosphorus, whose calculated gaps are under 0.1 eV, came within 13% of their measured conductivities. Cu, TiC and θ-TaN came within 15% of the lattice's part in published calculations that have that scattering, but W was 4 times as high. Al was about 2 to 3.5 times as high as published even without it.", "The strongest bonds set the cubic forces' share, which says little of a loosely held atom.", "The carriers' medians are weighted by the heat that each mode carries, and that of the free path needn't be the product of the other two. These medians follow whichever modes still carry the heat, so more scattering can raise them.", "Branches are counted from the lowest at each wavevector.", "The phonons' mesh has 3,375 wavevectors, and a listed mode's share of the heat is that of all its equivalent wavevectors together. The modes nearest Γ also stand for the longer waves that the mesh misses, so their shares, and those of the lowest frequencies, depend on the mesh. The four-phonon rates are sampled at random, so the lifetime and share of a mode that is scattered mostly that way can be far off.", "Tunnelling between branches is in the conductivity, and is left out of the shares of the heat and of the medians. Tunnelling isn't calculated again for any figure in grains, with one isotope or without four-phonon scattering.", "The grains' walls are taken to scatter every phonon.", "The heat capacity and the diffusivity too are the vibrations' alone.", "The supercells' electrons are smeared by 0.2 eV, which weakens any anomaly that comes from the Fermi surface.", "Wavevectors q are in the reciprocal axes of the conventional cell."], "structure": {"cell": {"a": 3.872}, "sites": [["Nb", "1a", 0, 0, 0], ["Ru", "3c", 0, 0.5, 0.5]], "relaxed_in": "r²SCAN", "starting_structure": "a calculated one from the Materials Project"}, "values": {"conductivity_W_per_m_K": 21, "isotopically_pure_conductivity_W_per_m_K": 26, "conductivity_in_100_nm_grains_W_per_m_K": 15, "lattice_thermal_diffusivity_mm2_per_s": 7.7, "isochoric_heat_capacity_MJ_per_m3_K": 2.72, "heat_carriers": {"median_free_path_nm": 27, "median_speed_km_per_s": 2.4, "median_lifetime_ps": 13, "percent_of_heat_capacity_that_carries_half_the_heat": 5.8}, "frequency_below_which_heat_is_carried_cm-1": {"50%": 131, "90%": 170}, "percent_of_heat_by_frequency_cm-1": {"0 to 40": 12, "40 to 60": 4, "60 to 80": 5, "80 to 100": 7, "100 to 120": 12, "120 to 140": 22, "140 to 160": 19, "160 to 180": 16, "over 180": 4}, "percent_of_heat_by_branch": {"1": 13, "2": 10, "3": 25, "4": 7, "5": 13, "6": 8, "7 to 12": 23}, "modes_that_carry_the_most_heat": [{"branch": 3, "at": "q = (1/15, 0, 0)", "equivalent_wavevectors": 6, "frequency_cm-1": 34, "speed_km_per_s": 5.8, "lifetime_ps": 160, "percent_of_heat": 6.3}, {"branch": 3, "at": "q = (1/5, 2/15, 1/15)", "equivalent_wavevectors": 48, "frequency_cm-1": 131, "speed_km_per_s": 5.1, "lifetime_ps": 21, "percent_of_heat": 3.0}, {"branch": 1, "at": "q = (1/15, 1/15, 0)", "equivalent_wavevectors": 12, "frequency_cm-1": 22, "speed_km_per_s": 2.6, "lifetime_ps": 160, "percent_of_heat": 2.0}, {"branch": 6, "at": "q = (4/15, 2/15, 1/15)", "equivalent_wavevectors": 48, "frequency_cm-1": 151, "speed_km_per_s": 4.4, "lifetime_ps": 14, "percent_of_heat": 1.5}, {"branch": 3, "at": "q = (2/15, 1/15, 0)", "equivalent_wavevectors": 24, "frequency_cm-1": 80, "speed_km_per_s": 6.0, "lifetime_ps": 11, "percent_of_heat": 1.2}, {"branch": 3, "at": "q = (1/5, 2/15, 0)", "equivalent_wavevectors": 24, "frequency_cm-1": 125, "speed_km_per_s": 5.1, "lifetime_ps": 17, "percent_of_heat": 1.2}, {"branch": 3, "at": "q = (1/15, 1/15, 0)", "equivalent_wavevectors": 12, "frequency_cm-1": 52, "speed_km_per_s": 6.3, "lifetime_ps": 15, "percent_of_heat": 1.2}, {"branch": 5, "at": "q = (1/5, 2/15, 2/15)", "equivalent_wavevectors": 24, "frequency_cm-1": 145, "speed_km_per_s": 5.0, "lifetime_ps": 16, "percent_of_heat": 1.1}], "heat_capacity_weighted_anharmonic_linewidth_percent_of_frequency": 0.57, "cubic_forces_at_classical_thermal_displacements_percent_of_harmonic": 16, "four_phonon_percent_of_heat_carrying_phonons_scattering": 19, "tunnelling_percent_of_conductivity": 1}, "ground_state": {"method": "r²SCAN", "program": "dft", "energy_above_hull_meV_per_atom": 25, "magnetic_order": "none"}, "notes_on_the_results": {"notes": ["The conductivity would be 30% higher without four-phonon scattering, and 5% lower in the relaxation-time approximation.", "Our own correction for the longest sound waves, which phono3py's mesh samples poorly, gives 5% of the conductivity.", "A separate calculation of its harmonic spectrum, by frozen waves, found no imaginary mode at its own wavevectors."]}, "run_times": {"this_property": ["Drawing of randomly displaced supercells: 1 s on 4 vCPUs (Intel Xeon).", "r²SCAN single point, 76 runs: from 12 s (16 atoms, 5×5×5 k-mesh) to 2.3 min (32 atoms, 112 k-points) on 16 vCPUs, summing to 58 min.", "phono3py and FourPhonon, phonon Boltzmann transport with three-phonon scattering and randomly sampled four-phonon processes, after a fit of force constants to given forces (4 atoms, 3,375 three-phonon q-points): 98 s on 16 vCPUs (AMD EPYC).", "Together these used 16 vCPU-hours."]}}